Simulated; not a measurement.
{"property": "formation energy and charge levels of a defect in a 2D semiconductor or insulator", "host": "monolayer SnSe₂ (1T)", "formula": "SnSe2", "defect": "Be on a site of Sn", "symbol": "Be_Sn", "series": ["Atoms on a site of Sn, in monolayer SnSe₂, with what is put in changing", "Monolayers with Be on the site of a cation, with the host changing"], "method": "Plane-wave PAW DFT in our DFT code, on a free-standing monolayer that repeats only in its plane, with no symmetry and no vibrations. r²SCAN+rVV10 made 99 rough relaxations in a cell of 36 sites at one k-point, from different sites, remade bonds, random moves and net spins, and from the lowest neutral shapes among 120 relaxations in a learned potential. The search had no starts from the learned potential PET-MAD. In 3,051 other cases its starts gave a neutral form over 0.1 eV (4% of a typical gap) below the other first starts' in 1.0%, and such a form of another defect in 2.4%. That test covered only neutral states. r²SCAN+rVV10 relaxed the lowest few at each charge in the main cell of 108 sites at Γ, and HSE06, which has no dispersion here, relaxed the lowest few of those, and each charge's shape at the next. r²SCAN+rVV10 also tried HSE06's lowest. rev-vdW-DF2 relaxed only r²SCAN+rVV10's lowest, or failing that HSE06's. Each of these three functionals has its own lattice, which is held. Forces were brought under 0.025 eV/Å. The charges from −2 to +2 were tried. The screened hybrid is a single point on HSE06's structure. It is r²SCAN with a share of exact exchange that follows the sheet's calculated screening, from 10% at short range to 100% at long range. Spin–orbit coupling is only in the values that name it, which are single points with any moment along the normal. Each listed charge's lowest state in the main cell was tested by our DFT code's search for lower electronic states. A charged cell is corrected to a lone defect by our own form of the dielectric-slab correction (after Komsa and others, Phys. Rev. X 4, 031044), with r²SCAN+rVV10's static polarisabilities and the far atoms' potentials.", "lab_check_and_known_error": "This kind missed its lab check for levels, sites and ionisation energies, and passed it for the type of doping. The levels were measured by tunnelling in Mo and W dichalcogenides on substrates, while these sheets are free, and are themselves uncertain by 0.1 to 0.35 eV. With spin–orbit shifts added, HSE06's one-electron levels missed 21 measured depths by 0.30 eV on average (14% of the gap, against a mark of 10%), mostly by being shallower, and ordered 87% of clearly different pairs rightly. Its charge transition levels missed 12 by 0.29 eV (15%), the screened hybrid's by 0.27 (14%), and both ordered only 55% rightly. HSE06 had the measured type of doping in 24 of 26 cases, and the site, shape or spin in 10 of 14, some of them measured on thicker crystals, and two hosts' ionisation energies missed by 3% on average. Before doubtful measurements were set aside those were 25 of 29, 10 of 15 and, for three hosts, 6%. No formation energy was checked against a measurement. In r²SCAN+rVV10, and mostly in Mo and W dichalcogenides, a cell about twice as large moved formation energies and levels by 0.02 eV on average (under 1% of the mean energy or gap), though a shallow carrier's can move by 0.2. In that functional VASP repeated 49 formation energies to 0.02 eV on average (0.7% of their mean size), and 99 levels to under 0.01 eV (0.3% of the gap). In 59 cases from across this kind, a search with three times the starts found an HSE06 state that was over 0.1 eV lower (4% of a typical gap) at 10 of 195 charges, by up to 0.85 eV, though at none in a Mo or W dichalcogenide.", "definitions": "A defect counts as named while its guests stay near their sites and no other atom leaves its own by most of a bond. Other defects of the same atoms, such as swaps, weren't searched in full. Charge transition levels are thermodynamic, between the lowest shapes and spins found at each charge, and include the weakly screened energy of charging a sheet in vacuum. Of the band gaps, only the screened hybrid's and G₀W₀'s have that energy too, so a level just beyond another method's edge (a negative depth) can be inside a free sheet's gap. The screened hybrid's depths can be a few tenths of an eV too large, as its gap is mostly wider than G₀W₀'s and lacks spin–orbit coupling. A substrate or a dielectric would narrow the gap, and make donors and acceptors shallower. A carrier spreads over the cell if its mean weight on the outer half of the atoms is over 60% of that on all. A charge that is only such a carrier isn't counted, and a method that doesn't hold a charge has no value for its levels. A defect that is positive at mid-gap acts as a donor, and one that is negative as an acceptor, while a neutral one may still be a deep trap. There two charges are given where a level lies within 0.1 eV, and a neutral defect's spread carrier counts as given up. The screening length is 2π times the in-plane polarisability. One-electron levels are Kohn–Sham eigenvalues above that method's valence band, aligned by the far atoms with no charge correction. They're among the ten bands on either side of the last filled one, less those that spread over the cell. Without spin or spin–orbit coupling each holds two electrons. HSE06's solid reservoirs have r²SCAN+rVV10's cells, which are scaled to its own minimum unless they hold layers, chains or molecules. In a limit that is rich in one of the host's elements, the monolayer sets the other's, and no further compound is considered. A method in which the monolayer is unstable against its elements has no such limits. Heights count from the bent sheet, and nearest atoms are in Å from the defect's middle, with z along the normal. Moments are Hirshfeld's. A small v is a vacancy.", "notes": ["Be_Sn(0) is counted, in r²SCAN+rVV10 and the runs that start from it, with another shape. There: One Se lies 1.38 Å along the normal and 0.79 Å sideways from a site of Sn, with 1 Be at 2.23 Å and 1 Se at 2.34 Å. From it, that site's other neighbours are 4 Se at 3.34, 3.52, 3.65 and 3.87 Å. One Be lies 0.79 Å along the normal and 0.19 Å sideways from a site of Sn, with 4 Se at 2.24 (×2), 2.25 and 2.27 Å. A site of Se is empty, and around it Sn–Sn is 4.13 Å, against 3.82 Å in the perfect sheet. Those two sites are 2.71 Å apart. The sheet bends by 0.1 Å across the cell.", "Be_Sn(0) ended with another shape in rev-vdW-DF2 than it started with."], "host_values": {"lattice_constants_Å": {"HSE06": [3.823], "r²SCAN+rVV10": [3.815], "rev-vdW-DF2": [3.848]}, "bonds_in_HSE06_Å": {"Sn–Se": [2.7]}, "band_gap_eV": {"HSE06": 1.52, "screened hybrid": 2.36, "r²SCAN+rVV10": 1.1, "rev-vdW-DF2": 0.71, "r²SCAN+rVV10 with spin–orbit coupling": 1.08, "G₀W₀ from r²SCAN, on HSE06's structure": 2.19}, "valence_band_from_the_vacuum_eV": {"HSE06": -6.58, "screened hybrid": -7.05, "r²SCAN+rVV10": -6.34, "rev-vdW-DF2": -6.17, "r²SCAN+rVV10 with spin–orbit coupling": -6.29}, "static_screening_length_in_r²SCAN+rVV10_Å": 57.8, "carriers_trapped_by_the_perfect_sheet": {"about": "In the same cells and methods, the sheet with no defect was searched for a pair of holes or of electrons that traps itself, from joined atoms and broken bonds, and in HSE06 for a single carrier, from a few distortions. A positive depth means that they are lower trapped than in the band, and a negative one that the state is metastable. No barrier to trapping was calculated, and none of this was checked against a measurement.", "states": [{"carriers": "two holes", "structure_in_HSE06": "Of the host's atoms, these have drawn together: Se–Se from 3.82 to 2.39 Å. Of the host's atoms, these have drawn apart: Se–Sn from 2.70 to 3.85 Å (×2). The sheet bends by 0.2 Å across the cell.", "transition": "(+2/0)", "above_the_valence_band_eV": {"HSE06": -0.08, "screened hybrid": 0.24, "r²SCAN+rVV10": -0.44}}]}, "formation_energy_eV_per_formula_unit": {"HSE06": -1.22, "r²SCAN+rVV10": -1.11, "rev-vdW-DF2": -0.81}}, "formation_energy_when_neutral_eV": {"caution": "Some of these results are doubtful; see the notes after them.", "from hcp Be and α-Sn": {"HSE06": 0.8, "r²SCAN+rVV10": 1.06, "rev-vdW-DF2": 0.23}, "on the two limits": "They are lower bounds, since a guest's own compounds with the host's elements may form first, which can raise them by several eV.", "Sn-rich, with Be from hcp Be": {"HSE06": 0.8, "r²SCAN+rVV10": 1.06, "rev-vdW-DF2": 0.23}, "Se-rich, with Be from hcp Be": {"HSE06": -0.42, "r²SCAN+rVV10": -0.06, "rev-vdW-DF2": -0.58}, "notes_on_the_results": {"caution": ["In rev-vdW-DF2 a carrier spreads over the cell, unlike in HSE06. At the charge 0, r²SCAN+rVV10 has another shape or spin than HSE06, and rev-vdW-DF2 starts from that."]}}, "charge_with_the_Fermi_level_at_mid_gap": {"HSE06": "+1", "screened hybrid": "+1", "r²SCAN+rVV10": "+1", "rev-vdW-DF2": "+1"}, "charges_stable_within_the_gap": {"HSE06": [2, 1, 0], "screened hybrid": [2, 1, 0, -2]}, "charge_transition_levels": [{"transition": "(+2/+1)", "caution": "Some of these results are doubtful; see the notes after them.", "from_the_vacuum_eV": {"HSE06": -5.99, "screened hybrid": -6.03, "r²SCAN+rVV10": -6.16, "rev-vdW-DF2": -6.35, "r²SCAN+rVV10 with spin–orbit coupling": -6.14}, "above_the_valence_band_eV": {"HSE06": 0.59, "screened hybrid": 1.01, "r²SCAN+rVV10": 0.18, "rev-vdW-DF2": -0.18, "r²SCAN+rVV10 with spin–orbit coupling": 0.15}, "below_the_conduction_band_eV": {"HSE06": 0.93, "screened hybrid": 1.35, "r²SCAN+rVV10": 0.92, "rev-vdW-DF2": 0.89, "r²SCAN+rVV10 with spin–orbit coupling": 0.93}, "notes_on_the_results": {"caution": ["A carrier spreads over the cell, so this is a shallow, band-like level whose depth is mostly set by the cell's size, above all in the screened hybrid. In r²SCAN+rVV10 it moves by +0.04 eV from Γ to the zone's boundary. At the charge +2 the same atoms were 0.6 eV lower as another defect, in r²SCAN+rVV10's rough search, though against the neutral state the counted one then gained most of that in the main cell."]}}, {"transition": "(+1/0)", "caution": "Some of these results are doubtful; see the notes after them.", "from_the_vacuum_eV": {"HSE06": -5.61, "screened hybrid": -5.74, "r²SCAN+rVV10": -5.58, "rev-vdW-DF2": -5.85, "r²SCAN+rVV10 with spin–orbit coupling": -5.58}, "above_the_valence_band_eV": {"HSE06": 0.97, "screened hybrid": 1.3, "r²SCAN+rVV10": 0.76, "rev-vdW-DF2": 0.32, "r²SCAN+rVV10 with spin–orbit coupling": 0.71}, "below_the_conduction_band_eV": {"HSE06": 0.55, "screened hybrid": 1.06, "r²SCAN+rVV10": 0.35, "rev-vdW-DF2": 0.39, "r²SCAN+rVV10 with spin–orbit coupling": 0.37}, "notes_on_the_results": {"caution": ["A carrier spreads over the cell at one of the two charges, so this value depends on the cell's size. In r²SCAN+rVV10 it moves by +0.01 eV from Γ to the zone's boundary. At the charge 0, r²SCAN+rVV10 has another shape or spin than HSE06, and rev-vdW-DF2 starts from that."]}}, {"transition": "(0/-1)", "caution": "Some of these results are doubtful; see the notes after them.", "from_the_vacuum_eV": {"HSE06": -4.61, "screened hybrid": -4.8, "r²SCAN+rVV10": -4.85, "rev-vdW-DF2": -4.36, "r²SCAN+rVV10 with spin–orbit coupling": -4.86}, "above_the_valence_band_eV": {"HSE06": 1.97, "screened hybrid": 2.25, "r²SCAN+rVV10": 1.49, "rev-vdW-DF2": 1.82, "r²SCAN+rVV10 with spin–orbit coupling": 1.44}, "below_the_conduction_band_eV": {"HSE06": -0.45, "screened hybrid": 0.11, "r²SCAN+rVV10": -0.38, "rev-vdW-DF2": -1.1, "r²SCAN+rVV10 with spin–orbit coupling": -0.36}, "notes_on_the_results": {"caution": ["In rev-vdW-DF2 a carrier spreads over the cell, unlike in HSE06. At the charge 0, r²SCAN+rVV10 has another shape or spin than HSE06, and rev-vdW-DF2 starts from that. At the charge -1 the carrier is lower when spread over the cell in HSE06 and r²SCAN+rVV10, where a higher state that holds it is counted. In HSE06 the charge -1 is never the lowest (negative U)."]}}, {"transition": "(-1/-2)", "caution": "Some of these results are doubtful; see the notes after them.", "from_the_vacuum_eV": {"HSE06": -5.07, "screened hybrid": -5.13, "r²SCAN+rVV10": -5.0, "rev-vdW-DF2": -4.96, "r²SCAN+rVV10 with spin–orbit coupling": -4.99}, "above_the_valence_band_eV": {"HSE06": 1.51, "screened hybrid": 1.92, "r²SCAN+rVV10": 1.33, "rev-vdW-DF2": 1.22, "r²SCAN+rVV10 with spin–orbit coupling": 1.3}, "below_the_conduction_band_eV": {"HSE06": 0.01, "screened hybrid": 0.44, "r²SCAN+rVV10": -0.23, "rev-vdW-DF2": -0.5, "r²SCAN+rVV10 with spin–orbit coupling": -0.23}, "notes_on_the_results": {"caution": ["At the charge -1 the carrier is lower when spread over the cell in HSE06 and r²SCAN+rVV10, where a higher state that holds it is counted. In HSE06 the charge -1 is never the lowest (negative U)."]}}, {"transition": "(0/-2)", "caution": "Some of these results are doubtful; see the notes after them.", "from_the_vacuum_eV": {"HSE06": -4.83, "screened hybrid": -4.96, "r²SCAN+rVV10": -4.93, "rev-vdW-DF2": -4.66, "r²SCAN+rVV10 with spin–orbit coupling": -4.92}, "above_the_valence_band_eV": {"HSE06": 1.74, "screened hybrid": 2.08, "r²SCAN+rVV10": 1.41, "rev-vdW-DF2": 1.52, "r²SCAN+rVV10 with spin–orbit coupling": 1.37}, "below_the_conduction_band_eV": {"HSE06": -0.22, "screened hybrid": 0.28, "r²SCAN+rVV10": -0.31, "rev-vdW-DF2": -0.8, "r²SCAN+rVV10 with spin–orbit coupling": -0.29}, "notes_on_the_results": {"caution": ["In rev-vdW-DF2 a carrier spreads over the cell, unlike in HSE06. At the charge 0, r²SCAN+rVV10 has another shape or spin than HSE06, and rev-vdW-DF2 starts from that."]}}], "agreement_of_the_methods": "HSE06, r²SCAN+rVV10 and rev-vdW-DF2 agree on the sign of the formation energy from the elements, and span 0.83 eV, or 78% of the largest. HSE06, screened hybrid, r²SCAN+rVV10 and rev-vdW-DF2 agree on its charge at mid-gap. From the vacuum, the 4 functionals' (+2/+1) levels span 0.36 eV, or 24% of HSE06's gap. From the vacuum, the 4 functionals' (+1/0) levels span 0.27 eV, or 18% of HSE06's gap. From the vacuum, the 4 functionals' (0/-1) levels span 0.49 eV, or 32% of HSE06's gap. From the vacuum, the 4 functionals' (-1/-2) levels span 0.17 eV, or 11% of HSE06's gap. From the vacuum, the 4 functionals' (0/-2) levels span 0.30 eV, or 20% of HSE06's gap.", "states": [{"charge": 2, "method": "HSE06", "net_spin_μB": 0, "structure": "One Se lies 1.44 Å along the normal from a site of Sn, with 1 Be at 2.24 Å and 2 Se at 2.36 Å. From it, that site's other neighbours are 3 Se at 3.60 (×2) and 3.64 Å. One Be lies 0.81 Å along the normal from a site of Sn, with 4 Se at 2.22 (×3) and 2.24 Å. A site of Se is empty, and around it Sn–Sn is 4.24 Å, against 3.82 Å in the perfect sheet. Those two sites are 2.71 Å apart. The sheet bends by 0.2 Å across the cell.", "Bader_charges_e": ["Se -0.25", "Be +1.60"], "one_electron_levels_in_the_gap_eV": {"HSE06": [], "r²SCAN+rVV10 with spin–orbit coupling": []}, "charge_correction_eV": 2.18, "nearest_atoms": ["Se 0.61 -0.35 -1.45", "Be 0.66 -0.38 0.80", "Se 2.48 -1.43 1.49", "Se -1.15 -1.44 1.50", "Se 0.67 1.72 1.51", "Se 2.69 0.69 -1.87", "Se 0.75 -2.67 -1.87", "Sn -3.36 -0.50 0.37", "Sn -1.25 3.17 0.37", "Se -4.98 0.70 -1.37", "Se -3.09 3.96 -1.37", "Se 0.55 3.98 -1.44", "Se -3.18 -2.47 -1.45", "Sn 2.59 -3.66 0.00", "Sn 4.47 -0.41 0.00", "Sn 2.55 2.97 0.02", "Sn -1.30 -3.69 0.01", "Se -3.12 1.80 1.70"], "next_states_found": [{"higher_by_eV": {"HSE06": 0.62}, "net_spin_μB": 0, "structure": "One Se lies 0.77 Å along the normal and 0.97 Å sideways from a site of Sn, with 1 Be at 2.19 Å and 2 Se at 2.33 and 2.38 Å. From it, that site's other neighbours are 3 Se at 3.42, 3.49 and 3.63 Å. One Be lies 0.19 Å along the normal and 1.01 Å sideways from a site of Sn, with 4 Se at 2.20 (×3) and 2.23 Å. A site of Se is empty, and around it Sn–Sn is 4.38 Å, against 3.82 Å in the perfect sheet. Those two sites are 2.70 Å apart."}, {"higher_by_eV": {"HSE06": 0.71}, "net_spin_μB": 0, "structure": "One Se lies 0.18 Å along the normal and 1.07 Å sideways from a site of Sn, with 1 Be at 2.19 Å and 2 Se at 2.35 Å. From it, that site's other neighbours are 3 Se at 3.45 (×2) and 3.55 Å. One Be lies 0.38 Å along the normal and 1.02 Å sideways from a site of Sn, with 4 Se at 2.20 (×2) and 2.21 (×2) Å. A site of Se is empty, and around it Sn–Sn is 4.36 Å, against 3.82 Å in the perfect sheet. Those two sites are 2.70 Å apart. The sheet bends by 0.2 Å across the cell."}]}, {"charge": 1, "method": "HSE06", "net_spin_μB": 1, "structure": "One Se lies 1.45 Å along the normal from a site of Sn, with 1 Be at 2.24 Å and 2 Se at 2.36 Å. From it, that site's other neighbours are 3 Se at 3.62 (×2) and 3.65 Å. One Be lies 0.80 Å along the normal from a site of Sn, with 4 Se at 2.21 (×3) and 2.24 Å. A site of Se is empty, and around it Sn–Sn is 4.22 Å, against 3.82 Å in the perfect sheet. Those two sites are 2.70 Å apart. The sheet bends by 0.1 Å across the cell.", "Bader_charges_e": ["Se -0.25", "Be +1.60"], "electrons_spread_over_the_cell": 1, "one_electron_levels_in_the_gap_eV": {"HSE06": [], "r²SCAN+rVV10 with spin–orbit coupling": ["0.88: filled"]}, "charge_correction_eV": 0.57, "nearest_atoms": ["Se 0.61 -0.35 -1.46", "Be 0.66 -0.38 0.79", "Se 2.47 -1.43 1.49", "Se 0.66 1.71 1.51", "Se -1.15 -1.43 1.51", "Se 2.69 0.70 -1.86", "Se 0.74 -2.68 -1.86", "Sn -1.24 3.15 0.34", "Sn -3.35 -0.50 0.34", "Se -3.08 3.98 -1.40", "Se -4.99 0.68 -1.40", "Se 0.54 4.00 -1.47", "Se -3.20 -2.47 -1.47", "Sn 2.58 -3.66 0.01", "Sn 4.46 -0.40 0.01", "Sn 2.55 2.97 0.02", "Sn -1.30 -3.69 0.02", "Se -3.10 1.79 1.69"], "next_states_found": [{"higher_by_eV": {"HSE06": 0.6}, "net_spin_μB": 1, "structure": "One Se lies 0.75 Å along the normal and 0.96 Å sideways from a site of Sn, with 1 Be at 2.18 Å and 2 Se at 2.34 and 2.38 Å. From it, that site's other neighbours are 3 Se at 3.40, 3.49 and 3.63 Å. One Be lies 0.22 Å along the normal and 1.00 Å sideways from a site of Sn, with 4 Se at 2.19 (×2), 2.21 and 2.23 Å. A site of Se is empty, and around it Sn–Sn is 4.39 Å, against 3.82 Å in the perfect sheet. Those two sites are 2.70 Å apart."}]}, {"charge": 0, "method": "HSE06", "net_spin_μB": 0, "structure": "One Se lies 1.64 Å along the normal and 0.55 Å sideways from a site of Sn, with 1 Be at 2.20 Å and 1 Se at 2.30 Å. From it, that site's other neighbours are 4 Se at 3.32, 3.64, 3.76 and 3.78 Å. One Be lies 0.53 Å along the normal and 0.15 Å sideways from a site of Sn, with 4 Se at 2.20, 2.25 (×2) and 2.26 Å. A site of Se is empty, and around it Sn–Sn is 4.25 Å, against 3.82 Å in the perfect sheet. Those two sites are 2.71 Å apart. The sheet bends by 0.3 Å across the cell.", "Bader_charges_e": ["Se -0.55", "Be +1.61"], "one_electron_levels_in_the_gap_eV": {"HSE06": ["0.79: filled, 88% on Se, 11% on Sn"], "r²SCAN+rVV10 with spin–orbit coupling": ["0.52 (×2): filled"]}, "nearest_atoms": ["Se 0.27 -0.57 1.73", "Be -0.07 -0.78 -0.43", "Se -0.22 -2.86 -1.24", "Se -1.96 0.15 -1.21", "Se 1.66 0.16 -1.55", "Se 2.12 -1.93 1.83", "Sn -2.33 2.50 -0.17", "Sn 1.92 2.47 -0.33", "Se -2.62 -2.18 2.02", "Se 1.71 4.50 1.42", "Se -2.08 4.54 1.50", "Sn -2.13 -4.05 0.28", "Sn 1.68 -4.11 0.13", "Sn 3.69 -0.86 -0.08", "Se -0.22 3.46 -1.58", "Se -4.03 1.44 1.63", "Sn -4.02 -0.92 0.26", "Se 3.63 1.43 1.43"], "next_states_found": [{"higher_by_eV": {"HSE06": 0.1}, "net_spin_μB": 0, "structure": "One Se lies 1.46 Å along the normal from a site of Sn, with 1 Be at 2.25 Å and 2 Se at 2.36 Å. From it, that site's other neighbours are 3 Se at 3.62 (×2) and 3.64 Å. One Be lies 0.79 Å along the normal from a site of Sn, with 4 Se at 2.20 (×3) and 2.25 Å. A site of Se is empty, and around it Sn–Sn is 4.21 Å, against 3.82 Å in the perfect sheet. Those two sites are 2.70 Å apart."}, {"higher_by_eV": {"HSE06": 0.12}, "net_spin_μB": 0, "structure": "One Se lies 0.22 Å beyond the sheet's outer plane of atoms, bridging two atoms, with 1 Be at 2.20 Å and 1 Se at 2.31 Å. One Be lies 0.27 Å along the normal and 0.72 Å sideways from a site of Sn, with 4 Se at 2.20, 2.25 (×2) and 2.28 Å. From it, that site's other neighbours are 2 Se at 3.42 and 3.66 Å. Around a taken site of Sn, Se–Se has closed from 3.82 to 3.34 Å. A site of Se is empty, and around it Sn–Sn is 4.30 Å, against 3.82 Å in the perfect sheet. Those two sites are 2.70 Å apart. The sheet bends by 0.3 Å across the cell."}]}, {"charge": -1, "method": "HSE06", "net_spin_μB": 1, "structure": "One Be lies 0.65 Å along the normal and 0.41 Å sideways from a site of Sn, with 4 Se at 2.26, 2.29 and 2.33 (×2) Å. From it, that site's other neighbours are 2 Se at 3.70 and 3.74 Å. The sheet bends by 0.2 Å across the cell.", "largest_moments_μB": ["Se 0.62", "Se 0.15"], "Bader_charges_e": ["Be +1.61"], "one_electron_levels_in_the_gap_eV": {"HSE06": ["0.33: up, filled, 92% on Se, 7% on Sn", "0.34: down, filled, 92% on Se, 7% on Sn", "1.11: down, empty, 89% on Se, 10% on Sn"], "r²SCAN+rVV10 with spin–orbit coupling": ["0.08: filled", "0.14: filled", "0.32: filled", "0.49: empty"]}, "charge_correction_eV": 0.57, "nearest_atoms": ["Be 0.00 0.00 -0.65", "Se -1.19 -0.76 1.20", "Se 1.99 1.11 -1.14", "Se -1.50 1.37 -1.63", "Se 0.36 -1.96 -1.78", "Se 0.24 2.68 1.90", "Se 2.54 -1.32 1.75", "Sn -3.35 0.23 -0.10", "Sn -1.51 -3.03 -0.16", "Sn 2.13 3.41 0.30", "Sn -1.49 3.45 0.12", "Sn 4.11 0.16 0.14", "Sn 2.19 -3.07 -0.23", "Se -3.48 -1.98 -1.68"], "next_states_found": [{"higher_by_eV": {"HSE06": 0.16}, "net_spin_μB": 1, "structure": "One Be lies 1.18 Å along the normal from a site of Sn, with 3 Se at 2.17 and 2.19 (×2) Å. From it, that site's other neighbours are 3 Se at 3.63 (×2) and 3.68 Å."}]}, {"charge": -2, "method": "HSE06", "net_spin_μB": 0, "structure": "One Be lies 0.66 Å along the normal and 0.36 Å sideways from a site of Sn, with 4 Se at 2.28 (×2), 2.33 and 2.36 Å. From it, that site's other neighbours are 2 Se at 3.65 Å. The sheet bends by 0.2 Å across the cell.", "Bader_charges_e": ["Be +1.61"], "one_electron_levels_in_the_gap_eV": {"HSE06": ["0.34: filled, 92% on Se, 7% on Sn", "0.46: filled, 93% on Se, 7% on Sn"], "r²SCAN+rVV10 with spin–orbit coupling": ["0.10 (×4): filled", "0.38 (×2): filled", "0.51 (×2): filled"]}, "charge_correction_eV": 2.25, "nearest_atoms": ["Be 0.00 0.00 -0.61", "Se -1.26 -0.73 1.25", "Se 1.96 1.13 -1.20", "Se 0.38 -2.00 -1.63", "Se -1.54 1.33 -1.64", "Se 0.20 2.67 1.87", "Se 2.41 -1.17 1.87", "Sn -3.38 0.20 -0.08", "Sn -1.51 -3.03 -0.08", "Sn 3.97 0.12 0.25", "Sn 2.09 3.38 0.25", "Sn -1.52 3.43 0.09", "Sn 2.20 -3.03 0.09", "Se -3.50 -2.02 -1.65"], "next_states_found": [{"higher_by_eV": {"HSE06": 0.1}, "net_spin_μB": 0, "structure": "One Be lies 1.13 Å along the normal from a site of Sn, with 3 Se at 2.19 Å. From it, that site's other neighbours are 3 Se at 3.63 (×2) and 3.65 Å."}]}], "lowest_neutral_shapes_of_the_search": [{"method": "r²SCAN+rVV10, roughly, in the small cell", "above_the_lowest_eV": 0.0, "net_spin_μB": 0, "structure": "One Se lies 1.32 Å from the sheet's middle plane, bridging two atoms, with 1 Be at 2.23 Å and 1 Se at 2.36 Å. One Be lies 0.83 Å along the normal and 0.19 Å sideways from a site of Sn, with 4 Se at 2.24 (×2) and 2.26 (×2) Å. From it, that site's other neighbours are 2 Se at 3.37 and 3.77 Å. A site of Se is empty, and around it Sn–Sn is 4.07 Å, against 3.82 Å in the perfect sheet. Those two sites are 2.71 Å apart."}, {"method": "r²SCAN+rVV10, roughly, in the small cell", "above_the_lowest_eV": 0.02, "net_spin_μB": 0, "structure": "One Se lies 1.52 Å along the normal and 0.56 Å sideways from a site of Sn, with 1 Be at 2.19 Å and 1 Se at 2.32 Å. From it, that site's other neighbours are 4 Se at 3.31, 3.59, 3.70 and 3.81 Å. One Be lies 0.64 Å along the normal and 0.14 Å sideways from a site of Sn, with 4 Se at 2.19, 2.23 and 2.26 (×2) Å. A site of Se is empty, and around it Sn–Sn is 4.14 Å, against 3.82 Å in the perfect sheet. Those two sites are 2.71 Å apart."}, {"method": "r²SCAN+rVV10, roughly, in the small cell", "above_the_lowest_eV": 0.21, "net_spin_μB": 0, "structure": "One Se lies 1.52 Å from the sheet's middle plane, bridging two atoms, with 1 Be at 2.22 Å, 1 Se at 2.35 Å and 1 Sn at 3.06 Å. One Be lies 0.09 Å along the normal and 0.70 Å sideways from a site of Sn, with 4 Se at 2.22 and 2.26 (×3) Å. From it, that site's other neighbours are 2 Se at 3.32 and 3.68 Å. A site of Se is empty, and around it Sn–Sn is 4.17 Å, against 3.82 Å in the perfect sheet. Those two sites are 2.72 Å apart."}, {"method": "r²SCAN+rVV10, roughly, in the small cell", "above_the_lowest_eV": 0.26, "net_spin_μB": 0, "structure": "One Be lies 0.73 Å along the normal and 0.75 Å sideways from a site of Sn, with 4 Se at 2.21, 2.26 and 2.29 (×2) Å. From it, that site's other neighbours are 2 Se at 3.19 and 3.96 Å. Of the host's atoms, these have drawn together: Se–Se from 3.85 to 2.38 Å. The sheet bends by 0.2 Å across the cell."}], "run_times": ["r²SCAN+rVV10 single point in our DFT code (36 atoms): 18 s on 4 vCPUs (AMD EPYC).", "r²SCAN+rVV10 rough relaxations of the search, up to eight in turn, in our DFT code, 18 runs (36 atoms): 72 to 964 s each on 4 vCPUs (AMD EPYC 9755).", "relaxations with a learned potential, and not DFT (36 atoms): 15 s on one shared H100.", "r²SCAN+rVV10 single point in our DFT code, 7 runs (108 atoms): 45 to 266 s each on 16 vCPUs (AMD EPYC, AMD EPYC 9755).", "r²SCAN+rVV10 relaxation in our DFT code, 20 runs (108 atoms): 192 to 898 s each on 16 vCPUs (AMD EPYC 9755, Intel Xeon 6975P-C).", "HSE06 single point in our DFT code (108 atoms): 14 s on one H200.", "HSE06 relaxation in our DFT code, 20 runs (108 atoms): 14 to 43 s each on one H100.", "HSE06 search for a lower electronic state in our DFT code, 5 runs (108 atoms): 38 to 45 s each on one H100.", "r²SCAN+rVV10 search for a lower electronic state in our DFT code, 5 runs (108 atoms): 289 to 502 s each on 16 vCPUs (AMD EPYC 9755, Intel Xeon 6975P-C).", "screened hybrid single point in our DFT code (108 atoms): 36 s on one H200.", "screened hybrid single point with a search for a lower electronic state in our DFT code, 5 runs (108 atoms): 46 to 121 s each on one H100.", "rev-vdW-DF2 single point in our DFT code (108 atoms): 47 s on 16 vCPUs (AMD EPYC).", "rev-vdW-DF2 relaxation with a search for a lower electronic state in our DFT code, 5 runs (108 atoms): 130 to 388 s each on 16 vCPUs (AMD EPYC 9755).", "r²SCAN+rVV10 spin–orbit single point in our DFT code (108 atoms): 14 s on one H200.", "r²SCAN+rVV10 spin–orbit single point with a search for a lower electronic state in our DFT code, 5 runs (108 atoms): 14 to 40 s each on one H100."]}